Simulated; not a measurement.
{"formula": "SrAgSn2", "space_group": "Cmcm", "property": "optical response and colour of a metal", "method": {"name": "r²SCAN", "program": "dft", "known_error": "In our tests on 21 metals, its reflectance near 633 nm missed the measured one by 4 percentage points in the median, but by 19 to 28 in copper, TiN and AuAl₂, and in an earlier test by 38 in VN."}, "notes": ["The spectrum is that of independent particles, without local fields or spin–orbit coupling. The free electrons' damping isn't calculated, but taken as 0.1 eV. The transitions between bands are smeared by 0.1 eV, and their lifetimes, which would smooth peaks and dips, are left out.", "A reflectance is a flat surface's at normal incidence, and the colour is that of its mirror reflection in daylight. They and ε are means over polarisations. The film is free-standing and has that mean ε, and the sunlight is AM1.5G. The sphere is far smaller than the wavelength, and a value for a range is a mean over photon energy. The dip is the lowest clear local minimum from 390 to 750 nm, and its place is only rough.", "r²SCAN puts the filled d bands of Ag too high, so any transitions from them begin too low, in a true metal by some tenths of an eV.", "The lowest plasmon is taken as the first energy at which ε₁ rises through zero with an ε₂ under 2, or under 5 if that zero is sharp. The strongest peak of energy loss can lie far higher. Over 8 eV ε₁ often grazes zero, so the plasmon can be many eV wide, and another zero could have counted. Its energy hasn't been tested against measurement."], "caution": "The crystal's structure or ground state is in some doubt; see the notes after the results.", "values": {"unscreened_plasma_energy_of_free_electrons_eV": 4.17, "least_unscreened_plasma_energy_over_polarisations_eV": 3.44, "polarisation_of_plasmon_and_onset": "along c", "lowest_plasmon_eV": 11.54, "interband_onset_eV": null, "reflectance_percent": {"450 nm": 53, "550 nm": 52, "633 nm": 50, "650 nm": 50}, "permittivity_at_633_nm": {"ε1": 3.2, "ε2": 18}, "dip_in_reflectance": {"wavelength_nm": 670, "reflectance_percent": 49}, "interband_ε2": {"0.5 eV": 39, "0.75 eV": 27, "1 eV": 34, "1.25 eV": 23, "1.5 eV": 17, "2 eV": 18, "3 eV": 17, "5 eV": 4.4}, "colour_CIELAB": {"L*": 77, "a*": -1, "b*": -1, "C*": 2}, "sunlight_absorbed_by_an_opaque_piece_percent": 44, "daylight_through_a_10_nm_film_percent": 25, "width_of_hyperbolic_range_eV": 0.0, "absorption_of_a_small_sphere_in_water_um2_per_um3": {"400 to 700 nm": 14, "700 to 1350 nm": 6.1}, "mean_interband_ε2_from_800_to_2500_nm": 27}, "structure": {"cell": {"a": 4.8, "b": 11.925, "c": 7.506}, "sites": [["Sr", "4c", 0, 0.0858, 0.25], ["Ag", "4c", 0, 0.8058, 0.25], ["Sn", "8f", 0, 0.3742, 0.0516]], "relaxed_in": "r²SCAN", "starting_structure": "a calculated one from the Alexandria database"}, "ground_state": {"method": "r²SCAN", "program": "dft", "energy_above_hull_meV_per_atom": 65, "magnetic_order": "none"}, "notes_on_the_results": {"notes": ["The free electrons' plasma energy is 4.17 eV (3.4 along a, 4.4 along b and 4.6 along c). The plasmon is given for light polarised along c, where the crystal conducts best. That polarisation's ε₁ first rises through zero at 1.63 eV, but with an ε₂ of 16 that is too damped to count as a plasmon. The lowest zero that is sharp, or has little loss, is the plasmon at 11.54 eV.", "For light polarised along c, the ε₂ of the transitions between bands is already over 1 at 0.3 eV, the lowest energy that is looked at, so no onset is given. A clear window, in which it stays under 1 just above the plasmon, is looked for only where the plasmon lies under 5 eV.", "At 633 nm, by axis, ε is 9.7 + 16i along a, −2.2 + 16i along b and 2.0 + 22i along c. Depending on the polarisation, it reflects 44% along a, 53% along b and 54% along c, a contrast of 9 points by the unrounded values.", "The absorption of a small sphere of it in water has no strong, clear peak between 0.5 and 5 eV, but rises to 125 μm² per μm³ by 5 eV. The sphere's plasmon needs ε₁ near −3.5 and a small ε₂.", "From 0.80 eV to 2.95 eV, ε₁ is negative for one polarisation and positive for another. But to count as hyperbolic it has to be larger in size than ε₂ in both, and no such range is 0.05 eV wide. Within that stretch it comes nearest at 1.50 eV, where ε is 7.6 + 14i along a, −11 + 21i along b and −4.0 + 17i along c.", "The remaining notes are on the crystal's structure and ground state.", "Another structure of this formula, one built by analogy with a form of SrCuSn₂, in space group Cmcm too but with its atoms arranged differently, lies 60 meV per atom below the crystal."]}, "run_times": {"this_property": ["r²SCAN single point with independent-particle optics (8 atoms, 300 k-points, 128 bands, k·p interpolation between the k-points): 1.9 min on 4 vCPUs (Intel Xeon)."]}}